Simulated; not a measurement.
{"formula": "Mg5Pt6Sb", "space_group": "Immm", "property": "orbital make-up of the electronic states", "method": {"name": "r²SCAN, with Löwdin's projections of the states", "program": "our DFT code", "known_error": "In our tests on 61 crystals, our DFT code and VASP agreed within 0.05 eV on a centre and 1 point on a share nine times in ten, but another choice of orbitals often changes a share by 10 to 60% of itself, and typically moves a centre by 0.1 eV, or by 0.3 for an early metal's d and 0.7 for a metal's p."}, "notes": ["Our DFT code projects the states on free atoms' orbitals, made orthogonal by Löwdin's method, and our own script averages over energy, so counts and shares are approximate.", "A shell's centre is the mean energy of the middle 80% of its filled states, over all its element's atoms, and its marks are the means around their 10% and 90% points. Its count includes its share of the bonds, so a formally empty shell has one too.", "Energies are from the Fermi level, and states are counted down to −12 eV, or −17 for Sb 5s and Sb 5p. A shell may have gaps between its marks, so its centre is a mean and needn't be a level. Weight in a distant band can pull a mark far out, and the centre too.", "Densities of states are of both spins, and are converged to about 5%, except beside narrow peaks and in dips. Those at the Fermi level are averaged over about 0.1 eV, so beside a steep edge they take in its tail.", "These states are calculated without spin–orbit coupling, which would split Pt 5d and Sb 5p."], "caution": "Some of these results are doubtful; see the notes after them.", "values": {"filled_shells": {"Pt 5d": {"electrons_per_atom": 9.3, "centre_eV": -3.63, "lower_mark_eV": -5.4, "upper_mark_eV": -2.1}, "Sb 5s": {"electrons_per_atom": 1.7, "centre_eV": -10.6, "lower_mark_eV": -12.2, "upper_mark_eV": -2.5}, "Sb 5p": {"electrons_per_atom": 3.7, "centre_eV": -5.12, "lower_mark_eV": -7.7, "upper_mark_eV": -0.9}}, "states_at_the_fermi_level_per_eV_per_atom": 0.25, "mean_states_per_eV_per_atom_in_ranges_from_the_fermi_level": {"−1.5 to 0 eV": 0.26, "−0.3 to 0 eV": 0.23, "0 to 0.3 eV": 0.31, "0 to 1.5 eV": 0.31}, "shares_at_the_fermi_level_percent": {"Pt 5d": 41, "Sb 5p": 17, "Sb 5s": 2, "the rest": 40}, "states_at_the_fermi_level_per_eV_per_atom_of_its_element": {"Pt 5d": 0.2, "Sb 5s": 0.062, "Sb 5p": 0.51}}, "structure": {"cell": {"a": 4.175, "b": 7.368, "c": 12.461}, "sites": [["Mg", "2a", 0, 0, 0], ["Mg", "4i", 0, 0, 0.3279], ["Mg", "4j", 0.5, 0, 0.1647], ["Pt", "4h", 0, 0.2531, 0.5], ["Pt", "8l", 0, 0.2503, 0.1678], ["Sb", "2d", 0.5, 0, 0.5]], "relaxed_in": "r²SCAN", "starting_structure": "a calculated one from the Alexandria database"}, "ground_state": {"method": "r²SCAN", "program": "our DFT code", "energy_above_hull_meV_per_atom": 50, "magnetic_order": "none"}, "notes_on_the_results": {"notes": ["Within 1.5 eV of the Fermi level the density of states, per eV and atom and averaged over about 0.1 eV, is highest (0.41) at +0.60 eV. Within 1.5 eV of the Fermi level it is lowest (0.23) at −0.15 eV.", "The rest of the states lies in shells that aren't named, such as most elements' outer s, or in no orbital, as between the atoms. At the Fermi level it is so large that the named shells are a poor description. Most metals' empty p shells aren't projected on, so their neighbours' counts and shares take in part of that weight."]}, "run_times": {"this_property": ["Our DFT code, r²SCAN single point with density of states (12 atoms, 9×9×9 k-mesh, 17×17×17 k-mesh for the density of states): 56 s on 16 vCPUs (AMD EPYC)."]}}